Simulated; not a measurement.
{"conductor": "Cu (fcc)", "boundary": "Σ7 (321)[-111] symmetric tilt boundary", "disorientation_deg": 38.2, "guest": "Ti", "series": ["The resistance that guests add to the Σ7 (321)[-111] symmetric tilt boundary of Cu (fcc)", "The resistance that Ti adds to conductors' grain boundaries"], "method": "Landauer transmission at zero bias between two semi-infinite perfect crystals, from plane-wave PAW DFT in our DFT code, in r²SCAN, PBEsol and LAK (the meta-GGA of Lebeda, Aschebrock and Kümmel), all on one structure. The junction's potential comes from a slab of 99 atoms, with about 15 Å or more of each crystal, k-points that span 38 Å or more, a Gaussian smearing of 0.1 eV and no search for lower electronic states. Each crystal's potential comes from a bulk run of its own. The plane waves fade out smoothly around 450 eV in r²SCAN, 360 eV in PBEsol and 570 eV in LAK. The conductance per area, G, is averaged over the electrons' energies at 300 K, with the atoms at rest, and is summed over 688 inequivalent k-points in r²SCAN, which the program refined. With G₁ and G₂ the perfect crystals' ballistic conductances, the specific resistance is 1/G − (1/G₁ + 1/G₂)/2, a formula that takes the arriving electrons' directions to be randomised. 1 fΩ m² is 10⁻¹⁵ Ω m². Those sizes and methods are of the cell with 4.18 guests per nm². The clean boundary has the same cutoffs, in its own repeat.", "structure_found_by": "The clean boundary is flat, ordered and at 0 K. 1,609 trials on interatomic potentials, ranked by the learned potential PET-MAD, proposed its forms. r²SCAN relaxed the best in a periodic bicrystal, whose boundaries are about 12 Å apart, and this is the lowest that ended soundly, or the simplest that ties with it. It was then set between two perfect crystals at r²SCAN's lattice, which were held at the offset of that bicrystal's grains, and r²SCAN relaxed the 18 Å between them again, in a slab with about 7 Å or more of each. At 1.05 guests per nm², a learned potential proposed the guest's sites, r²SCAN relaxed 7 of them, and the lowest sound one was taken. Each denser cell starts from that site in a smaller repeat, with no new search, so it needn't be the lowest form at its coverage, and whether it would form wasn't calculated. Every cell was relaxed as a bicrystal with guests at one of its two boundaries, whose grains could part and slide, and then between perfect crystals as the clean one was. The guests are an ordered array, and not a random one. The dilute guest had no moment over 0.1 μB, so no cell has spin.", "tests": "On 15 ordered grain boundaries in 11 conductors, 25 Å of each crystal in the slab changed the resistance by at most 0.5%. Relaxing a region about 10 Å thicker around each of those boundaries changed its resistance by at most 2%. As a second code, SIESTA with TBtrans repeated 200 of our smaller ordered boundaries in PBEsol, on the same structures and by the same formula. Of those, 95 had a guest, and 183 were drawn at random. It gave no result on 2 more. Our DFT code's whole resistance differed from SIESTA's by a median 1.3%, and by at most 20%. In seven null tests, in which the guest was the host's own atom in a shaken supercell, the resistance came within 1.5% of the clean boundary's, and our margin for a real change is twice that. Without the refined run, what the guests add in the main method moved by a median 0.2% of the clean boundary's resistance, and by at most 3%, in 51 cells of 19 cases. A null test at copper's coherent twin was then 3.6% off, so without that run the margin is 7% at a boundary that reflects under a tenth.", "lab_check": "We found no usable measurement of what a known amount of an impurity adds to a boundary's resistance. On elemental metals' clean boundaries this method missed its lab check, as in earlier studies, since real polycrystals resisted up to several times as much.", "the_dilute_site": {"about": "In r²SCAN, PBEsol and RPBE, on r²SCAN's structures, scaled to each method's lattice, at a fixed length and at 0 K. A negative energy favours the boundary over the guest's lowest site in the bulk. In 20 tests, twice the area moved such an energy by about 0.04 eV on average (3 to 6% of the mean size), and by 0.2 eV at most. The lab check above isn't of these energies.", "sort": "in place of Cu", "distance_from_the_boundary's_plane_A": 0.63, "segregation_energy_eV": {"r²SCAN": -0.58, "PBEsol": -0.58, "RPBE": -0.47}}, "by_coverage": [{"guests_per_nm2": 1.05, "guests'_spacing_along_their_rows_and_between_those_A": [9.1, 10.4], "doubts": ["Some of these results are doubtful; see the notes after them."], "results": {"r²SCAN": {"specific_resistance_fOhm_m2": 0.284, "conductance_per_fOhm_m2": 0.8639, "perfect_crystal's_ballistic_conductance_per_fOhm_m2": 1.14, "percent_of_channels_reflected": 24.5, "program's_estimate_of_the_k_sum's_error_in_the_conductance_percent": 0.7}, "PBEsol": {"specific_resistance_fOhm_m2": 0.286, "conductance_per_fOhm_m2": 0.8633, "perfect_crystal's_ballistic_conductance_per_fOhm_m2": 1.15, "percent_of_channels_reflected": 24.7, "program's_estimate_of_the_k_sum's_error_in_the_conductance_percent": 0.6}, "LAK": {"specific_resistance_fOhm_m2": 0.286, "conductance_per_fOhm_m2": 0.8607, "perfect_crystal's_ballistic_conductance_per_fOhm_m2": 1.14, "percent_of_channels_reflected": 24.6, "program's_estimate_of_the_k_sum's_error_in_the_conductance_percent": 0.6}}, "clean_boundary's_specific_resistance_fOhm_m2": {"r²SCAN": 0.157, "PBEsol": 0.155, "LAK": 0.162}, "added_resistance_fOhm_m2": {"r²SCAN": 0.127, "PBEsol": 0.13, "LAK": 0.123}, "added_as_percent_of_the_clean": {"r²SCAN": 81, "PBEsol": 84, "LAK": 76}, "agreement": "All 3 methods with a value have it raise the resistance, by 76% to 84%.", "in_r²SCAN": {"guest's_neighbours_within_1.25_times_its_shortest_bonds_A": {"Cu": [2.53, 2.59, 2.64, 2.64, 2.64, 2.65, 2.68, 2.7, 2.71, 2.88, 2.94, 2.96, 3.03]}, "widening_over_the_clean_boundary_A": 0.02, "grains'_slide_from_the_start_A": 0.09, "largest_change_in_a_distance_under_3.5_A_from_the_start_A": 0.06, "guest's_Bader_charge_e": 1.44}, "notes_on_the_results": {"doubts": ["In r²SCAN and PBEsol and LAK this cell or the clean one lacks the second, refined self-consistent run, so their difference is less sure."]}}, {"guests_per_nm2": 4.18, "guests'_spacing_along_their_rows_and_between_those_A": [4.4, 5.5], "doubts": ["Some of these results are doubtful; see the notes after them."], "results": {"r²SCAN": {"specific_resistance_fOhm_m2": 0.541, "conductance_per_fOhm_m2": 0.7066, "perfect_crystal's_ballistic_conductance_per_fOhm_m2": 1.14, "percent_of_channels_reflected": 38.2, "program's_estimate_of_the_k_sum's_error_in_the_conductance_percent": 0.7}, "PBEsol": {"specific_resistance_fOhm_m2": 0.549, "conductance_per_fOhm_m2": 0.7034, "perfect_crystal's_ballistic_conductance_per_fOhm_m2": 1.15, "percent_of_channels_reflected": 38.6, "program's_estimate_of_the_k_sum's_error_in_the_conductance_percent": 0.7}, "LAK": {"specific_resistance_fOhm_m2": 0.538, "conductance_per_fOhm_m2": 0.7068, "perfect_crystal's_ballistic_conductance_per_fOhm_m2": 1.14, "percent_of_channels_reflected": 38.1, "program's_estimate_of_the_k_sum's_error_in_the_conductance_percent": 0.7}}, "clean_boundary's_specific_resistance_fOhm_m2": {"r²SCAN": 0.157, "PBEsol": 0.155, "LAK": 0.162}, "added_resistance_fOhm_m2": {"r²SCAN": 0.384, "PBEsol": 0.394, "LAK": 0.376}, "added_as_percent_of_the_clean": {"r²SCAN": 245, "PBEsol": 253, "LAK": 232}, "agreement": "All 3 methods with a value have it raise the resistance, by 232% to 253%.", "in_r²SCAN": {"guest's_neighbours_within_1.25_times_its_shortest_bonds_A": {"Cu": [2.58, 2.59, 2.62, 2.65, 2.65, 2.67, 2.67, 2.68, 2.69, 3.01, 3.02, 3.08, 3.09, 3.11, 3.11, 3.22]}, "widening_over_the_clean_boundary_A": 0.04, "grains'_slide_from_the_start_A": 0.37, "largest_change_in_a_distance_under_3.5_A_from_the_start_A": 0.32, "guest's_Bader_charge_e": 1.44}, "notes_on_the_results": {"doubts": ["From its start at the searched site the grains slid by 0.4 Å, and neighbours' distances changed by up to 0.3 Å. So the boundary has changed its form, and the added resistance includes that.", "In r²SCAN and PBEsol and LAK this cell or the clean one lacks the second, refined self-consistent run, so their difference is less sure."]}}], "the_boundary": {"about": "In r²SCAN, for the clean boundary in the periodic bicrystal. A bond joins atoms within 3.05 Å. An atom is disturbed if its neighbours lie, as a root mean square, over a tenth of the shortest bond from their places in either grain.", "lattice_constants_A": [3.576, 3.576, 3.576], "energy_J_m2": 0.951, "excess_volume_A3_per_A2": 0.25, "repeat's_area_A2": 23.9, "the_boundary's_plane_is": "no mirror or glide plane", "disturbed_atoms_per_nm2": 41.8, "net_bonds_missing_per_nm2": 16.7, "shortest_distances_A": {"bicrystal": {"Cu–Cu": 2.31}, "bulk": {"Cu–Cu": 2.53}}}, "structure_at_4.18_guests_per_nm2": {"guest's_place_among_the_atoms_between_counted_from_0": 16, "repeat_in_the_plane_A": [[4.1288, 3.8621, 0.0], [-2.0644, 3.8621, 0.0]], "lower_crystal": {"fills_the_heights_below_A": 3.207, "vectors_A": [[-2.0644, 3.8621, 0.0], [-4.1288, -3.8621, 0.0], [0.0, -2.4828, 0.4778]], "atoms_A": [["Cu", -0.833, 3.983, 6.313]]}, "atoms_between_A": [["Cu", 1.229, 3.433, 3.444], ["Cu", -0.837, 4.811, 3.921], ["Cu", -0.836, 2.327, 4.406], ["Cu", 3.291, 3.712, 4.877], ["Cu", 1.223, 5.091, 5.357], ["Cu", 1.224, 2.606, 5.831], ["Cu", -0.84, 3.98, 6.309], ["Cu", 3.276, 5.363, 6.805], ["Cu", 1.227, 6.765, 7.268], ["Cu", 1.226, 4.265, 7.747], ["Cu", 1.217, 1.761, 8.193], ["Cu", -0.831, 3.138, 8.722], ["Cu", 3.255, 4.577, 9.264], ["Cu", 1.238, 5.976, 9.605], ["Cu", 1.219, 3.362, 10.096], ["Cu", -0.904, 4.784, 10.536], ["Ti", -0.691, 2.429, 11.742], ["Cu", 3.233, 3.678, 11.738], ["Cu", 1.177, 5.055, 11.744], ["Cu", -0.91, 4.781, 12.949], ["Cu", 1.207, 3.359, 13.388], ["Cu", 1.223, 5.978, 13.881], ["Cu", 3.241, 4.578, 14.213], ["Cu", -0.846, 3.138, 14.764], ["Cu", 1.198, 1.761, 15.291], ["Cu", 1.206, 4.266, 15.734], ["Cu", 1.206, 6.768, 16.214], ["Cu", 3.255, 5.361, 16.677], ["Cu", -0.863, 3.979, 17.175], ["Cu", 1.199, 2.607, 17.648], ["Cu", 1.196, 5.092, 18.123], ["Cu", 3.262, 3.713, 18.609], ["Cu", -0.866, 2.328, 19.077], ["Cu", -0.868, 4.814, 19.562], ["Cu", 1.196, 3.434, 20.035], ["Cu", 1.197, 5.915, 20.511], ["Cu", 3.259, 4.536, 20.996]], "upper_crystal": {"fills_the_heights_above_A": 21.229, "vectors_A": [[2.0644, -3.8621, 0.0], [4.1288, 3.8621, 0.0], [0.0, 2.4828, 0.4778]], "atoms_A": [["Cu", 3.258, 3.708, 18.601]]}}, "run_times": ["r²SCAN relaxation between two leads, in our DFT code (67 atoms): 10 s on one H200.", "r²SCAN relaxation of a bicrystal and its third vector, in our DFT code (200 atoms): 16 s on one H100.", "r²SCAN relaxation of a bicrystal and its third vector, in our DFT code (200 atoms): 150 s on 32 vCPUs (Intel Xeon).", "r²SCAN relaxation between two leads, in our DFT code, 2 runs (67 to 268 atoms): 11 to 28 s each on one H100.", "r²SCAN transmission in our DFT code, 2 runs (99 to 396 atoms): 106 to 452 s each on one H100.", "PBEsol transmission in our DFT code (396 atoms): 475 s on one H100.", "LAK transmission in our DFT code, 2 runs (99 to 396 atoms): 151 to 631 s each on one H100.", "PBEsol transmission in our DFT code, 2 runs (99 atoms): 918 to 2,897 s each on 32 vCPUs (AMD EPYC, AMD EPYC 9755).", "r²SCAN relaxation of a bicrystal and its third vector, in our DFT code, 2 runs (50 atoms): 54 to 104 s each on 16 vCPUs (AMD EPYC, Intel Xeon 6975P-C).", "r²SCAN transmission in our DFT code (99 atoms): 816 s on 32 vCPUs (AMD EPYC 9755).", "LAK transmission in our DFT code (99 atoms): 1,096 s on 32 vCPUs (AMD EPYC 9755)."]}